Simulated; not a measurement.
{"formula": "Sc2Hf2BiSb", "space_group": "I4mm", "property": "relaxed structure and formation energy", "method": {"name": "r²SCAN", "program": "our DFT code", "known_error": "On compounds other than oxides and halides in our tests, it missed measured formation enthalpies by 0.06 eV per atom and volumes by 1.6% on average. Its competing phases and elements may have used any of our builds. Put on one zero, their energies agreed within 0.13 meV per atom in nine of ten, but about one magnetic run in fifty ended in another state."}, "notes": ["A learned potential took the relaxation's first steps, and DFT finished it. No distortion of lower symmetry was looked for, except any that an order of spins or orbitals brings, so the crystal may be unstable against one.", "The values with spin–orbit coupling rest on a further run, with no atom moved. All the others leave it out. In our tests on six compounds, our DFT code and VASP differed by 0.01 eV per atom on average in the coupling's effect on the formation energy.", "The hull is built from a list of measured and predicted phases of these elements, in the same method. Most of those were relaxed by a learned potential and then loosely by DFT, which in a few left the potential's cell as it was.", "In our tests the cohesive energies of 22 transition metals missed by 0.4 eV per atom on average, and a compound carries its elements' errors in proportion.", "Without spin–orbit coupling, which lowers free atoms of Tl, Pb, Bi and Po, the cohesive energy is too high.", "The states at the Fermi level are averaged over about 0.1 eV.", "A label such as Sc1 counts that element's sites, in the structure's order.", "Our list of phases has no other structure of this formula, so none was compared."], "structure": {"cell": {"a": 4.183, "c": 15.956}, "sites": [["Sc", "2a", 0, 0, 0], ["Sc", "2a", 0, 0, 0.3446], ["Hf", "4b", 0, 0.5, 0.1672], ["Bi", "2a", 0, 0, 0.8115], ["Sb", "2a", 0, 0, 0.5299]], "relaxed_in": "r²SCAN", "before_relaxation": {"source": "a calculated one from the Open Quantum Materials Database", "space_group": "I4mm", "cell": {"a": 4.195, "c": 15.968}, "sites": [["Sc", "2a", 0, 0, 0], ["Sc", "2a", 0, 0, 0.3438], ["Hf", "4b", 0, 0.5, 0.1665], ["Bi", "2a", 0, 0, 0.8115], ["Sb", "2a", 0, 0, 0.529]]}}, "values": {"formation_energy_eV_per_atom": -0.6, "energy_above_hull_meV_per_atom": 84, "cohesive_energy_eV_per_atom": 4.87, "band_gap_eV": 0.0, "states_at_fermi_level_per_eV_per_atom": 0.92, "unenhanced_sommerfeld_coefficient_mJ_per_K2_per_mol_of_atoms": 2.17, "density_g_per_cm3": 9.25, "volume_Å3_per_atom": 23.27, "magnetic_order": "none", "formation_energy_with_spin_orbit_eV_per_atom": -0.582, "band_gap_with_spin_orbit_eV": 0.0, "states_at_fermi_level_with_spin_orbit_per_eV_per_atom": 0.93, "dimensions_of_bonding": 3, "is_polar": true, "nearest_neighbours_Å": {"Hf–Hf": 2.96, "Sc–Sb": 2.96, "Sc–Bi": 3.0}, "neighbours": {"Sc1": "4 Sb at 3.00 Å, 1 Bi at 3.01 Å and 4 Hf at 3.39 Å", "Sc2": "1 Sb at 2.96 Å, 4 Bi at 3.00 Å and 4 Hf at 3.52 Å", "Hf": "4 Hf at 2.96 Å, 2 Sb at 3.03 Å, 2 Bi at 3.11 Å and 4 Sc (2 at 3.39 and 2 at 3.52 Å) [distorted cuboctahedron]", "Bi": "5 Sc (4 at 3.00 and 1 at 3.01 Å) and 4 Hf at 3.11 Å", "Sb": "5 Sc (1 at 2.96 and 4 at 3.00 Å) and 4 Hf at 3.03 Å"}, "shortest_distances_of_other_pairs_Å": {"Sc–Sc": 3.86}, "lowest_mixture_of_other_formulas": [{"formula": "ScHf2Sb", "space_group": "Cmcm", "share_of_atoms": 0.667, "formation_energy_eV_per_atom": -0.601, "structure_is_from": "Alexandria"}, {"formula": "ScBi", "space_group": "P6_3/mmc", "share_of_atoms": 0.333, "formation_energy_eV_per_atom": -0.85, "structure_is_from": "our own calculations"}], "energy_above_that_mixture_meV_per_atom": 84}, "notes_on_the_results": {"notes": ["The formation energy is relative to hcp Sc (ferromagnetic in r²SCAN, unlike the real metal; the moments lower that metal by about 40 meV per Sc atom), hcp Hf, rhombohedral Bi and rhombohedral Sb.", "No lower state came from starting with parallel or opposed spins. The first, coarse run had moments, which died in the relaxation."]}, "run_times": {"relaxation_and_ground_state": ["The learned potential PET-MAD, first guess at the structure, which DFT may not use (6 atoms): 16 s on 4 vCPUs (AMD EPYC).", "Our DFT code, r²SCAN single point, 16 runs: from 10 s (6 atoms, 243 k-points, light settings) to 58 s (12 atoms, 144 k-points, spin-polarised, light settings) on 4 vCPUs (AMD EPYC), summing to 7.2 min.", "Our DFT code, r²SCAN single point, 2 runs (12 atoms, 144 k-points, spin-polarised, light settings): 19 to 26 s each on 16 vCPUs (AMD EPYC).", "Our DFT code, r²SCAN relaxation, 2 runs (6 atoms, 400 k-points, spin-polarised, 6 steps): 23 to 28 s each on 16 vCPUs.", "Our DFT code, r²SCAN single point with band energies (6 atoms, 400 k-points, bands at 172 k-points): 40 s on 4 vCPUs (AMD EPYC).", "Our DFT code, r²SCAN single point with density of states (6 atoms, 147 k-points, 1,176-point k-mesh for the density of states): 23 s on 4 vCPUs (AMD EPYC).", "Our DFT code, r²SCAN+SOC single point with density of states (6 atoms, 147 k-points, 1,176-point k-mesh for the density of states): 24 s on 16 vCPUs (AMD EPYC).", "Together these used 66 vCPU-minutes."]}}